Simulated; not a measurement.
{"formula": "MgNb2O6", "space_group": "P4_2/mnm", "property": "infrared spectrum", "method": {"name": "r²SCAN, from the harmonic vibrations at Γ and the Born charges", "program": "dft", "known_error": "In our tests of r²SCAN on 200 measured infrared and Raman lines of 41 crystals, half of the frequencies were within 1.6% and nine in ten within 7%, soft ones worst, but no intensity was compared with a measurement."}, "notes": ["By symmetry, the optical modes are 4A1g + 2B1g + 4B2g + 6Eg, seen in Raman spectra alone; 4A2u + 8Eu, seen in infrared spectra alone; and A1u + 2A2g + 5B1u + B2u, seen in neither.", "Only a few kinds of bond are examined in naming a mode's motion, so it may also stretch others.", "The lines are at their harmonic, transverse frequencies, and a negative one is imaginary. Stability away from Γ wasn't calculated. Intensities are areas, averaged over directions and for a mole of the formula as it's written. A relative one has the largest as 100, and is null where symmetry forbids the line. Brackets give the direction of the field that is absorbed. Only the main shares of the kinetic energy are given.", "The remaining notes are on the crystal's structure and ground state.", "The gap in r²SCAN is typically 20 to 30% too narrow, by our tests."], "values": {"infrared_active_lines": 12, "strongest_line_cm-1": null, "as_calculated_for_the_unstable_structure": {"strongest_line_cm-1": 237, "its_intensity_km_per_mol": 5728, "total_intensity_km_per_mol": 17453, "highest_polar_longitudinal_frequency_cm-1": 857, "lines": [{"frequency_cm-1": -110, "symmetry": "Eg", "relative_intensity": null, "raman_active": true, "kinetic_energy": "Nb 97%"}, {"frequency_cm-1": 133, "symmetry": "B1g", "relative_intensity": null, "raman_active": true, "kinetic_energy": "O 100%"}, {"frequency_cm-1": 156, "symmetry": "B1u", "relative_intensity": null, "raman_active": false, "kinetic_energy": "Nb 77%"}, {"frequency_cm-1": 167, "symmetry": "Eu (⊥ c)", "relative_intensity": 66, "raman_active": false, "kinetic_energy": "O 48%, Nb 33%, Mg 19%"}, {"frequency_cm-1": 178, "symmetry": "Eu (⊥ c)", "relative_intensity": 50, "raman_active": false, "kinetic_energy": "Nb 43%, O 32%, Mg 25%"}, {"frequency_cm-1": 189, "symmetry": "Eg", "relative_intensity": null, "raman_active": true, "kinetic_energy": "O 79%, Nb 21%"}, {"frequency_cm-1": 200, "symmetry": "A1u", "relative_intensity": null, "raman_active": false, "kinetic_energy": "O 100%"}, {"frequency_cm-1": 207, "symmetry": "A2g", "relative_intensity": null, "raman_active": false, "kinetic_energy": "O 100%"}, {"frequency_cm-1": 237, "symmetry": "A2u (∥ c)", "relative_intensity": 100, "raman_active": false, "kinetic_energy": "O 69%, Nb 31%", "motion": "stretches Nb–O"}, {"frequency_cm-1": 255, "symmetry": "Eg", "relative_intensity": null, "raman_active": true, "kinetic_energy": "Nb 65%, O 35%"}, {"frequency_cm-1": 271, "symmetry": "B2g", "relative_intensity": null, "raman_active": true, "kinetic_energy": "Nb 70%, O 30%"}, {"frequency_cm-1": 283, "symmetry": "Eu (⊥ c)", "relative_intensity": 4, "raman_active": false, "kinetic_energy": "Mg 73%, O 18%", "motion": "stretches Mg–O"}, {"frequency_cm-1": 303, "symmetry": "Eu (⊥ c)", "relative_intensity": 0, "raman_active": false, "kinetic_energy": "O 82%"}, {"frequency_cm-1": 320, "symmetry": "B1g", "relative_intensity": null, "raman_active": true, "kinetic_energy": "O 100%"}, {"frequency_cm-1": 323, "symmetry": "A1g", "relative_intensity": null, "raman_active": true, "kinetic_energy": "Nb 93%"}, {"frequency_cm-1": 331, "symmetry": "Eu (⊥ c)", "relative_intensity": 7, "raman_active": false, "kinetic_energy": "Mg 59%, Nb 21%, O 20%", "motion": "stretches Mg–O"}, {"frequency_cm-1": 367, "symmetry": "B1u", "relative_intensity": null, "raman_active": false, "kinetic_energy": "Mg 77%", "motion": "stretches Mg–O"}, {"frequency_cm-1": 379, "symmetry": "A2u (∥ c)", "relative_intensity": 2, "raman_active": false, "kinetic_energy": "Mg 91%", "motion": "stretches Mg–O"}, {"frequency_cm-1": 394, "symmetry": "B2u", "relative_intensity": null, "raman_active": false, "kinetic_energy": "O 100%"}, {"frequency_cm-1": 398, "symmetry": "Eg", "relative_intensity": null, "raman_active": true, "kinetic_energy": "O 99%", "motion": "stretches Nb–O"}, {"frequency_cm-1": 421, "symmetry": "Eg", "relative_intensity": null, "raman_active": true, "kinetic_energy": "O 84%, Nb 16%"}, {"frequency_cm-1": 425, "symmetry": "A2g", "relative_intensity": null, "raman_active": false, "kinetic_energy": "O 100%"}, {"frequency_cm-1": 427, "symmetry": "B1u", "relative_intensity": null, "raman_active": false, "kinetic_energy": "O 92%", "motion": "stretches Mg–O and Nb–O"}, {"frequency_cm-1": 439, "symmetry": "Eu (⊥ c)", "relative_intensity": 24, "raman_active": false, "kinetic_energy": "O 92%", "motion": "stretches Mg–O and Nb–O"}, {"frequency_cm-1": 463, "symmetry": "A1g", "relative_intensity": null, "raman_active": true, "kinetic_energy": "O 95%"}, {"frequency_cm-1": 497, "symmetry": "Eu (⊥ c)", "relative_intensity": 46, "raman_active": false, "kinetic_energy": "O 84%", "motion": "stretches Nb–O"}, {"frequency_cm-1": 510, "symmetry": "Eg", "relative_intensity": null, "raman_active": true, "kinetic_energy": "O 100%", "motion": "stretches Nb–O"}, {"frequency_cm-1": 534, "symmetry": "A2u (∥ c)", "relative_intensity": 3, "raman_active": false, "kinetic_energy": "O 99%"}, {"frequency_cm-1": 538, "symmetry": "B2g", "relative_intensity": null, "raman_active": true, "kinetic_energy": "O 87%", "motion": "stretches Mg–O"}, {"frequency_cm-1": 553, "symmetry": "Eu (⊥ c)", "relative_intensity": 0, "raman_active": false, "kinetic_energy": "O 92%", "motion": "stretches Nb–O and Mg–O"}, {"frequency_cm-1": 561, "symmetry": "B1u", "relative_intensity": null, "raman_active": false, "kinetic_energy": "O 100%", "motion": "stretches Nb–O"}, {"frequency_cm-1": 578, "symmetry": "A1g", "relative_intensity": null, "raman_active": true, "kinetic_energy": "O 99%", "motion": "stretches Nb–O"}, {"frequency_cm-1": 684, "symmetry": "A1g", "relative_intensity": null, "raman_active": true, "kinetic_energy": "O 99%", "motion": "stretches Nb–O and Mg–O"}, {"frequency_cm-1": 701, "symmetry": "B2g", "relative_intensity": null, "raman_active": true, "kinetic_energy": "O 87%", "motion": "stretches Nb–O"}, {"frequency_cm-1": 722, "symmetry": "B1u", "relative_intensity": null, "raman_active": false, "kinetic_energy": "O 84%", "motion": "stretches Nb–O"}, {"frequency_cm-1": 832, "symmetry": "A2u (∥ c)", "relative_intensity": 2, "raman_active": false, "kinetic_energy": "O 100%", "motion": "stretches Nb–O"}, {"frequency_cm-1": 864, "symmetry": "B2g", "relative_intensity": null, "raman_active": true, "kinetic_energy": "O 96%", "motion": "stretches Nb–O"}]}}, "structure": {"cell": {"a": 4.728, "c": 9.184}, "sites": [["Mg", "2a", 0, 0, 0], ["Nb", "4e", 0, 0, 0.3322], ["O", "4f", 0.3107, 0.3107, 0], ["O", "8j", 0.298, 0.298, 0.3247]], "relaxed_in": "r²SCAN", "starting_structure": "a guess, made by putting other elements into another crystal's structure, and relaxing or resizing it with learned potentials"}, "ground_state": {"method": "r²SCAN", "program": "dft", "energy_above_hull_meV_per_atom": 36, "magnetic_order": "none"}, "notes_on_the_results": {"notes": ["No line or strength counts as a value, since the structure is unstable.", "The Born charges, as means over directions and each element's atoms, are 2.40 for Mg, 7.61 for Nb and −2.94 for O. A line's dipole needn't follow from the mean Born charges, since their principal values run from −5.87 to −1.29 for O.", "An imaginary frequency means that in r²SCAN the crystal would distort along that vibration. Moving the atoms along the vibration at 110i cm⁻¹ would lower the space group to P2_1/c or C2/m, or further, depending on how its components are combined.", "The remaining notes are on the crystal's structure and ground state.", "The crystal lies 36 meV per atom above another structure of this formula, a measured one (COD 9012222) in space group Pbcn."]}, "run_times": {"this_property": ["r²SCAN DFPT Γ-point phonons, permittivity and Born charges with their ground state (18 atoms, 64 k-points, further k-points of its own for the field's response): 49 s on 16 vCPUs (AMD EPYC)."]}}